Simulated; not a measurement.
{"formula": "Sc2UO6", "space_group": "P4_2/mnm", "property": "band gap", "method": {"name": "HSE06, without phonons or spin–orbit coupling, but for the values that name the coupling", "program": "dft", "known_error": "In our three tests on gaps that end in an empty f level, HSE06 without spin–orbit coupling lay 0 to 1.1 eV above the measured optical gap."}, "notes": ["HSE06's band edges were sought on its k-mesh, at points where the ground state's bands lie at or near their edges, and where its own levels pointed to a narrower gap. So a place that symmetry doesn't fix is usually taken from those bands, and is only rough.", "The change that spin–orbit coupling makes to the gap is from HSE06 made self-consistent with it.", "Coordinates of k are in the reciprocal axes of the conventional cell."], "values": {"band_gap_eV": 3.76, "gap_type": "indirect", "valence_top_at": "Γ", "conduction_bottom_at": "M", "least_direct_gap_eV": 3.85, "least_direct_gap_at": "near k = (0.09, 0.09, 0)", "band_gap_with_spin_orbit_eV": 3.56, "least_direct_gap_with_spin_orbit_eV": 3.63}, "structure": {"cell": {"a": 4.857, "c": 9.815}, "sites": [["Sc", "4e", 0, 0, 0.3348], ["U", "2a", 0, 0, 0], ["O", "4f", 0.3048, 0.3048, 0], ["O", "8j", 0.3092, 0.3092, 0.3356]], "relaxed_in": "r²SCAN", "starting_structure": "a calculated one from the Alexandria database"}, "ground_state": {"method": "r²SCAN", "program": "dft", "energy_above_hull_meV_per_atom": 0, "band_gap_eV": 2.19, "band_gap_with_spin_orbit_eV": 2.0, "magnetic_order": "none"}, "run_times": {"this_property": ["HSE06 single point with band energies, 2 runs (18 atoms): 19 s (16 k-points, bands at 3 k-points) and 2.5 min (75 k-points, bands at 8 k-points) on 16 vCPUs.", "HSE06+SOC single point with band energies (18 atoms, 16 k-points, bands at 3 k-points): 3.8 min on 16 vCPUs (AMD EPYC).", "Together these used 1.7 vCPU-hours."]}}